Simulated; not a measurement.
{"material": "amorphous Si₀.₈Ca₀.₂O₁.₃₁N₀.₃₃ on GaN", "family": "amorphous insulators on GaN and silicon carbide", "design": {"channel": "GaN", "host": "Si", "guest": "Ca", "share": 0.2, "nitrogen": 0.2}, "what": "one periodic stack of amorphous Si₀.₈Ca₀.₂O₁.₃₁N₀.₃₃ and GaN(0001), with two interfaces", "formula": "Ca10Ga120H18N138O72Si40", "method": "Quenched from the melt with the learned potential PET-MAD, and partly relaxed in r²SCAN with the channel's inner planes held. The barriers use this stack's line-up, HSE06 edges for the channel, and dielectric-dependent PBE0 edges for the vibrating glass. The channel is two mirrored halves, whose backs are capped with hydrogen and face each other across a gap.", "check_against_measurements": {"summary": "Barriers for holes were compared with 18 photoemission values from three groups, mostly of simple oxides on GaN. A change of insulator within one group's values was 0.63 eV off, against 1.03 eV for predicting no change, but among the metal oxides alone it was hardly better than predicting no change. Barriers for electrons failed the same check (1.6 eV off, no better than no change), and oxynitrides, the interface's own dipole and the other properties are unchecked.", "properties": {"barrier for holes": {"bar": "missed, with an error in a change of 0.63 eV, where 0.5 was allowed and predicting no change gives 1.03", "least_change_taken_as_resolved": "0.65 eV"}}, "failed": {"barrier for electrons": "an error in a change of 1.63 eV, against a bar of 0.50 and 1.60 for predicting no change"}}, "known_limit": "Against 12 measured cases on GaN and SiC, ten of this method's conduction edges were within about 0.8 eV, as often high as low. MgO's was about 3 eV too low, and that of an oxide of Al and Ti 1.5 eV too high. So a change in the barrier for electrons between insulators was no better than predicting none.", "caveats": ["By our own rule, a cell is partly crystallised if its cations' strongest Bragg peak is over half a perfect crystal's. Glassy ones have 0.15 to 0.4 of it, and some lie between.", "The hybrid's gaps of these glasses can miss those of real films by about 2 eV either way. Silica's is 9.9 eV against a measured 8.9 (Afanas'ev and Stesmans, 2000), and MgO's barriers on GaN are 2.3 eV for holes and 0.1 for electrons, against a measured 1.2 and 2.8 (Supardan and colleagues, 2019)."], "against_photoemission": "This very pair wasn't compared. In the check's SiO₂ on GaN, the barrier for holes is within 0.1 eV of the median of 2 series of measurements (whose values span 1.2 eV). Nitrogen moves the valence edge, and this design may miss by another amount.", "quench_ps": 13.8, "partly_crystallised": false, "strongest_bragg_peak_of_the_cations": 0.224, "barriers_ev": {"electrons": null, "holes": null}, "r2scan_gap_at_one_k_point_ev": 0.151, "largest_force_left_ev_angstrom": 0.068, "structure_from_learned_potential": {"lattice_angstrom": [[9.567, 5.524, 0.0], [-9.567, 5.524, 0.0], [0.0, 0.0, 48.51]], "sites_fractional": [["Ga", 0.0049, 0.4959, 0.577], ["Ga", 0.1578, 0.8276, 0.5802], ["Ga", 0.9986, 0.9986, 0.5748], ["Ga", 0.1698, 0.3278, 0.5795], ["Ga", 0.3314, 0.6709, 0.5849], ["Ga", 0.3255, 0.1507, 0.5756], ["Ga", 0.5008, 0.5034, 0.5791], ["Ga", 0.6653, 0.8329, 0.5795], ["Ga", 0.5008, 0.0046, 0.5821], ["Ga", 0.6741, 0.3333, 0.5764], ["Ga", 0.8307, 0.6683, 0.5788], ["Ga", 0.8338, 0.1639, 0.576], ["N", 0.1683, 0.666, 0.5663], ["N", 0.331, 0.9869, 0.5644], ["N", 0.1657, 0.1654, 0.5627], ["N", 0.332, 0.5029, 0.5679], ["N", 0.4982, 0.8349, 0.5682], ["N", 0.499, 0.3294, 0.5681], ["N", 0.6648, 0.666, 0.5645], ["N", 0.8302, 0.995, 0.5635], ["N", 0.6669, 0.1658, 0.5645], ["N", 0.8366, 0.502, 0.5656], ["N", 0.9973, 0.831, 0.5647], ["N", 0.0042, 0.328, 0.5644], ["Ga", 0.1687, 0.6677, 0.5259], ["Ga", 0.3331, 0.9968, 0.5249], ["Ga", 0.1662, 0.1673, 0.5237], ["Ga", 0.3325, 0.5015, 0.5264], ["Ga", 0.4989, 0.8333, 0.5269], ["Ga", 0.4996, 0.3333, 0.5253], ["Ga", 0.6668, 0.6675, 0.5249], ["Ga", 0.8321, 0.9985, 0.5241], ["Ga", 0.6656, 0.1651, 0.5246], ["Ga", 0.8344, 0.5011, 0.5248], ["Ga", 0.0005, 0.8328, 0.5246], ["Ga", 0.0011, 0.3323, 0.5246], ["N", 0.0, 0.5, 0.5117], ["N", 0.1667, 0.8333, 0.5117], ["N", 0.0, 0.0, 0.5117], ["N", 0.1667, 0.3333, 0.5117], ["N", 0.3333, 0.6667, 0.5117], ["N", 0.3333, 0.1667, 0.5117], ["N", 0.5, 0.5, 0.5117], ["N", 0.6667, 0.8333, 0.5117], ["N", 0.5, 0.0, 0.5117], ["N", 0.6667, 0.3333, 0.5117], ["N", 0.8333, 0.6667, 0.5117], ["N", 0.8333, 0.1667, 0.5117], ["Ga", 0.0, 0.5, 0.4713], ["Ga", 0.1667, 0.8333, 0.4713], ["Ga", 0.0, 0.0, 0.4713], ["Ga", 0.1667, 0.3333, 0.4713], ["Ga", 0.3333, 0.6667, 0.4713], ["Ga", 0.3333, 0.1667, 0.4713], ["Ga", 0.5, 0.5, 0.4713], ["Ga", 0.6667, 0.8333, 0.4713], ["Ga", 0.5, 0.0, 0.4713], ["Ga", 0.6667, 0.3333, 0.4713], ["Ga", 0.8333, 0.6667, 0.4713], ["Ga", 0.8333, 0.1667, 0.4713], ["N", 0.1667, 0.6667, 0.4581], ["N", 0.3333, 1.0, 0.4581], ["N", 0.1667, 0.1667, 0.4581], ["N", 0.3333, 0.5, 0.4581], ["N", 0.5, 0.8333, 0.4581], ["N", 0.5, 0.3333, 0.4581], ["N", 0.6667, 0.6667, 0.4581], ["N", 0.8333, 1.0, 0.4581], ["N", 0.6667, 0.1667, 0.4581], ["N", 0.8333, 0.5, 0.4581], ["N", 0.0, 0.8333, 0.4581], ["N", 1.0, 0.3333, 0.4581], ["Ga", 0.1667, 0.6667, 0.4178], ["Ga", 0.3333, 1.0, 0.4178], ["Ga", 0.1667, 0.1667, 0.4178], ["Ga", 0.3333, 0.5, 0.4178], ["Ga", 0.5, 0.8333, 0.4178], ["Ga", 0.5, 0.3333, 0.4178], ["Ga", 0.6667, 0.6667, 0.4178], ["Ga", 0.8333, 1.0, 0.4178], ["Ga", 0.6667, 0.1667, 0.4178], ["Ga", 0.8333, 0.5, 0.4178], ["Ga", 0.0, 0.8333, 0.4178], ["Ga", 1.0, 0.3333, 0.4178], ["N", 0.0, 0.5, 0.4046], ["N", 0.1667, 0.8333, 0.4046], ["N", 0.0, 0.0, 0.4046], ["N", 0.1667, 0.3333, 0.4046], ["N", 0.3333, 0.6667, 0.4046], ["N", 0.3333, 0.1667, 0.4046], ["N", 0.5, 0.5, 0.4046], ["N", 0.6667, 0.8333, 0.4046], ["N", 0.5, 0.0, 0.4046], ["N", 0.6667, 0.3333, 0.4046], ["N", 0.8333, 0.6667, 0.4046], ["N", 0.8333, 0.1667, 0.4046], ["Ga", 0.0, 0.5, 0.3642], ["Ga", 0.1667, 0.8333, 0.3642], ["Ga", 0.0, 0.0, 0.3642], ["Ga", 0.1667, 0.3333, 0.3642], ["Ga", 0.3333, 0.6667, 0.3642], ["Ga", 0.3333, 0.1667, 0.3642], ["Ga", 0.5, 0.5, 0.3642], ["Ga", 0.6667, 0.8333, 0.3642], ["Ga", 0.5, 0.0, 0.3642], ["Ga", 0.6667, 0.3333, 0.3642], ["Ga", 0.8333, 0.6667, 0.3642], ["Ga", 0.8333, 0.1667, 0.3642], ["N", 0.1667, 0.6667, 0.351], ["N", 0.3333, 1.0, 0.351], ["N", 0.1667, 0.1667, 0.351], ["N", 0.3333, 0.5, 0.351], ["N", 0.5, 0.8333, 0.351], ["N", 0.5, 0.3333, 0.351], ["N", 0.6667, 0.6667, 0.351], ["N", 0.8333, 1.0, 0.351], ["N", 0.6667, 0.1667, 0.351], ["N", 0.8333, 0.5, 0.351], ["N", 0.0, 0.8333, 0.351], ["N", 1.0, 0.3333, 0.351], ["H", 0.3333, 1.0, 0.33], ["H", 0.1667, 0.1667, 0.33], ["H", 0.3333, 0.5, 0.33], ["H", 0.5, 0.8333, 0.33], ["H", 0.6667, 0.6667, 0.33], ["H", 0.6667, 0.1667, 0.33], ["H", 0.8333, 0.5, 0.33], ["H", 0.0, 0.8333, 0.33], ["H", 1.0, 0.3333, 0.33], ["Ga", 0.9971, 0.5003, 0.9994], ["Ga", 0.1583, 0.8303, 0.0013], ["Ga", 0.0001, 0.0021, 0.0013], ["Ga", 0.1659, 0.3373, 0.9981], ["Ga", 0.3345, 0.6738, 0.9989], ["Ga", 0.3217, 0.1596, 0.9976], ["Ga", 0.4993, 0.4996, 0.0023], ["Ga", 0.6671, 0.8344, 0.0078], ["Ga", 0.4984, 0.0086, 0.0052], ["Ga", 0.6663, 0.3378, 0.0013], ["Ga", 0.8313, 0.6751, 0.0004], ["Ga", 0.8286, 0.1638, 0.9982], ["N", 0.1664, 0.6659, 0.0129], ["N", 0.3252, 0.9985, 0.0142], ["N", 0.1674, 0.1733, 0.013], ["N", 0.333, 0.506, 0.012], ["N", 0.5006, 0.8385, 0.0139], ["N", 0.4917, 0.3254, 0.0126], ["N", 0.6649, 0.6683, 0.0156], ["N", 0.8331, 0.0022, 0.0138], ["N", 0.6694, 0.1713, 0.0141], ["N", 0.8334, 0.5074, 0.0128], ["N", 0.9983, 0.8377, 0.0152], ["N", 0.996, 0.3307, 0.0116], ["Ga", 0.1665, 0.6663, 0.0533], ["Ga", 0.3305, 0.0002, 0.0541], ["Ga", 0.1681, 0.1685, 0.0531], ["Ga", 0.3326, 0.5005, 0.053], ["Ga", 0.4983, 0.8329, 0.0548], ["Ga", 0.4982, 0.3307, 0.0532], ["Ga", 0.6673, 0.6656, 0.0553], ["Ga", 0.8355, 0.0024, 0.0544], ["Ga", 0.6688, 0.1683, 0.0541], ["Ga", 0.8341, 0.5015, 0.0533], ["Ga", 0.9999, 0.8339, 0.0543], ["Ga", 0.9999, 0.3328, 0.0525], ["N", 0.0, 0.5, 0.0667], ["N", 0.1667, 0.8333, 0.0667], ["N", 0.0, 0.0, 0.0667], ["N", 0.1667, 0.3333, 0.0667], ["N", 0.3333, 0.6667, 0.0667], ["N", 0.3333, 0.1667, 0.0667], ["N", 0.5, 0.5, 0.0667], ["N", 0.6667, 0.8333, 0.0667], ["N", 0.5, 0.0, 0.0667], ["N", 0.6667, 0.3333, 0.0667], ["N", 0.8333, 0.6667, 0.0667], ["N", 0.8333, 0.1667, 0.0667], ["Ga", 0.0, 0.5, 0.1071], ["Ga", 0.1667, 0.8333, 0.1071], ["Ga", 0.0, 0.0, 0.1071], ["Ga", 0.1667, 0.3333, 0.1071], ["Ga", 0.3333, 0.6667, 0.1071], ["Ga", 0.3333, 0.1667, 0.1071], ["Ga", 0.5, 0.5, 0.1071], ["Ga", 0.6667, 0.8333, 0.1071], ["Ga", 0.5, 0.0, 0.1071], ["Ga", 0.6667, 0.3333, 0.1071], ["Ga", 0.8333, 0.6667, 0.1071], ["Ga", 0.8333, 0.1667, 0.1071], ["N", 0.1667, 0.6667, 0.1203], ["N", 0.3333, 1.0, 0.1203], ["N", 0.1667, 0.1667, 0.1203], ["N", 0.3333, 0.5, 0.1203], ["N", 0.5, 0.8333, 0.1203], ["N", 0.5, 0.3333, 0.1203], ["N", 0.6667, 0.6667, 0.1203], ["N", 0.8333, 1.0, 0.1203], ["N", 0.6667, 0.1667, 0.1203], ["N", 0.8333, 0.5, 0.1203], ["N", 0.0, 0.8333, 0.1203], ["N", 1.0, 0.3333, 0.1203], ["Ga", 0.1667, 0.6667, 0.1606], ["Ga", 0.3333, 1.0, 0.1606], ["Ga", 0.1667, 0.1667, 0.1606], ["Ga", 0.3333, 0.5, 0.1606], ["Ga", 0.5, 0.8333, 0.1606], ["Ga", 0.5, 0.3333, 0.1606], ["Ga", 0.6667, 0.6667, 0.1606], ["Ga", 0.8333, 1.0, 0.1606], ["Ga", 0.6667, 0.1667, 0.1606], ["Ga", 0.8333, 0.5, 0.1606], ["Ga", 0.0, 0.8333, 0.1606], ["Ga", 1.0, 0.3333, 0.1606], ["N", 0.0, 0.5, 0.1738], ["N", 0.1667, 0.8333, 0.1738], ["N", 0.0, 0.0, 0.1738], ["N", 0.1667, 0.3333, 0.1738], ["N", 0.3333, 0.6667, 0.1738], ["N", 0.3333, 0.1667, 0.1738], ["N", 0.5, 0.5, 0.1738], ["N", 0.6667, 0.8333, 0.1738], ["N", 0.5, 0.0, 0.1738], ["N", 0.6667, 0.3333, 0.1738], ["N", 0.8333, 0.6667, 0.1738], ["N", 0.8333, 0.1667, 0.1738], ["Ga", 0.0, 0.5, 0.2142], ["Ga", 0.1667, 0.8333, 0.2142], ["Ga", 0.0, 0.0, 0.2142], ["Ga", 0.1667, 0.3333, 0.2142], ["Ga", 0.3333, 0.6667, 0.2142], ["Ga", 0.3333, 0.1667, 0.2142], ["Ga", 0.5, 0.5, 0.2142], ["Ga", 0.6667, 0.8333, 0.2142], ["Ga", 0.5, 0.0, 0.2142], ["Ga", 0.6667, 0.3333, 0.2142], ["Ga", 0.8333, 0.6667, 0.2142], ["Ga", 0.8333, 0.1667, 0.2142], ["N", 0.1667, 0.6667, 0.2273], ["N", 0.3333, 1.0, 0.2273], ["N", 0.1667, 0.1667, 0.2273], ["N", 0.3333, 0.5, 0.2273], ["N", 0.5, 0.8333, 0.2273], ["N", 0.5, 0.3333, 0.2273], ["N", 0.6667, 0.6667, 0.2273], ["N", 0.8333, 1.0, 0.2273], ["N", 0.6667, 0.1667, 0.2273], ["N", 0.8333, 0.5, 0.2273], ["N", 0.0, 0.8333, 0.2273], ["N", 1.0, 0.3333, 0.2273], ["H", 0.3333, 1.0, 0.2484], ["H", 0.1667, 0.1667, 0.2484], ["H", 0.3333, 0.5, 0.2484], ["H", 0.5, 0.8333, 0.2484], ["H", 0.6667, 0.6667, 0.2484], ["H", 0.6667, 0.1667, 0.2484], ["H", 0.8333, 0.5, 0.2484], ["H", 0.0, 0.8333, 0.2484], ["H", 1.0, 0.3333, 0.2484], ["N", 0.8254, 0.741, 0.7084], ["N", 0.8318, 0.3757, 0.9158], ["Ca", 0.3921, 0.3959, 0.6527], ["Si", 0.1337, 0.3312, 0.7632], ["Si", 0.3015, 0.6601, 0.6559], ["N", 0.4631, 0.0714, 0.7768], ["O", 0.8952, 0.5404, 0.6505], ["O", 0.6103, 0.06, 0.6914], ["N", 0.2967, 0.6573, 0.8717], ["O", 0.2404, 0.996, 0.7463], ["O", 0.3751, 0.7342, 0.9618], ["N", 0.5175, 0.5304, 0.7171], ["Si", 0.5034, 0.6664, 0.7305], ["O", 0.5607, 0.6421, 0.9226], ["N", 0.0448, 0.0123, 0.7049], ["O", 0.7851, 0.9444, 0.8248], ["O", 0.0164, 0.0387, 0.9646], ["O", 0.4629, 0.9514, 0.8711], ["O", 0.4009, 0.8298, 0.6707], ["O", 0.7646, 0.3363, 0.7134], ["O", 0.3618, 0.5649, 0.6658], ["O", 0.095, 0.7666, 0.6173], ["O", 0.1153, 0.8064, 0.7083], ["O", 0.0054, 0.451, 0.6132], ["O", 0.561, 0.3786, 0.8113], ["Si", 0.5285, 0.7309, 0.7776], ["Ca", 0.967, 0.533, 0.6954], ["O", 0.6908, 0.3294, 0.9648], ["O", 0.9673, 0.9708, 0.8666], ["O", 0.093, 0.2546, 0.6784], ["Si", 0.3838, 0.3619, 0.7251], ["O", 0.9798, 0.8616, 0.8162], ["Si", 0.7568, 0.0346, 0.9327], ["O", 0.8532, 0.0432, 0.6591], ["O", 0.3417, 0.9204, 0.9268], ["O", 0.5315, 0.1891, 0.9242], ["O", 0.5159, 0.623, 0.8008], ["O", 0.2375, 0.4332, 0.9044], ["Si", 0.243, 0.8653, 0.731], ["O", 0.0032, 0.4885, 0.9623], ["O", 0.1162, 0.8045, 0.9646], ["Si", 0.2123, 0.2188, 0.8101], ["Ca", 0.5978, 0.4943, 0.7745], ["N", 0.8174, 0.676, 0.6176], ["Si", 0.6763, 0.3335, 0.9325], ["O", 0.9838, 0.0221, 0.6154], ["O", 0.5107, 0.8046, 0.8352], ["O", 0.2015, 0.2843, 0.6158], ["Si", 0.5303, 0.9959, 0.7582], ["O", 0.6824, 0.0901, 0.7428], ["Ca", 0.8694, 0.9972, 0.7346], ["O", 0.4703, 0.1735, 0.8499], ["O", 0.1179, 0.5849, 0.913], ["Si", 0.9823, 0.7746, 0.9462], ["O", 0.1736, 0.7344, 0.754], ["Si", 0.6757, 0.7767, 0.9064], ["N", 0.0453, 0.9065, 0.9201], ["Si", 0.6669, 0.6851, 0.6951], ["O", 0.4706, 0.0145, 0.9668], ["Si", 0.155, 0.124, 0.6255], ["N", 0.6957, 0.8401, 0.6191], ["Si", 0.2404, 0.3465, 0.9311], ["N", 0.3875, 0.6599, 0.7549], ["Si", 0.9894, 0.846, 0.696], ["O", 0.5847, 0.943, 0.9302], ["Si", 0.6357, 0.9368, 0.817], ["O", 0.3147, 0.2971, 0.8386], ["O", 0.5321, 0.5468, 0.6165], ["N", 0.416, 0.9019, 0.7276], ["O", 0.2635, 0.3716, 0.7422], ["O", 0.8659, 0.1679, 0.7054], ["Ca", 0.2125, 0.8102, 0.8891], ["O", 0.894, 0.3105, 0.6605], ["Si", 0.166, 0.5135, 0.8884], ["Si", 0.4018, 0.0759, 0.9426], ["O", 0.2409, 0.669, 0.7995], ["O", 0.6362, 0.724, 0.7549], ["O", 0.3132, 0.2632, 0.699], ["Si", 0.9549, 0.6998, 0.6364], ["Si", 0.5466, 0.5042, 0.9365], ["O", 0.8359, 0.1381, 0.9067], ["Si", 0.9574, 0.8485, 0.8876], ["O", 0.6549, 0.463, 0.9225], ["O", 0.7873, 0.7405, 0.8921], ["Si", 0.4594, 0.7975, 0.8667], ["N", 0.2564, 0.1232, 0.7923], ["Si", 0.5032, 0.892, 0.6972], ["O", 0.9309, 0.6344, 0.9281], ["Si", 0.3594, 0.1304, 0.766], ["Si", 0.4399, 0.8777, 0.9461], ["Si", 0.6739, 0.6806, 0.6291], ["O", 0.19, 0.366, 0.9605], ["O", 0.5723, 0.5264, 0.9685], ["O", 0.207, 0.3518, 0.7955], ["O", 0.7281, 0.3235, 0.619], ["Si", 0.9745, 0.5158, 0.9317], ["O", 0.0583, 0.1327, 0.8268], ["Si", 0.4868, 0.3291, 0.8402], ["Ca", 0.2767, 0.9333, 0.6454], ["O", 0.7803, 0.903, 0.9269], ["Ca", 0.1705, 0.876, 0.7951], ["O", 0.5914, 0.8133, 0.8844], ["O", 0.3958, 0.3717, 0.9311], ["O", 0.8146, 0.128, 0.613], ["Ca", 0.1108, 0.2166, 0.8721], ["N", 0.0157, 0.3734, 0.8757], ["O", 0.0049, 0.749, 0.8735], ["O", 0.9983, 0.8033, 0.6632], ["Si", 0.1234, 0.0569, 0.9408], ["O", 0.7088, 0.2223, 0.873], ["N", 0.5832, 0.7905, 0.7056], ["Si", 0.1562, 0.1477, 0.6857], ["O", 0.4372, 0.285, 0.7482], ["N", 0.2049, 0.1088, 0.6564], ["O", 0.1525, 0.6211, 0.6687], ["Ca", 0.7731, 0.5306, 0.8787], ["Si", 0.9408, 0.9645, 0.8304], ["O", 0.8512, 0.7447, 0.9653], ["O", 0.2267, 0.0546, 0.6067], ["O", 0.639, 0.0737, 0.8297], ["Si", 0.5692, 0.1081, 0.8555], ["Si", 0.8267, 0.0026, 0.6266], ["O", 0.524, 0.2822, 0.6535], ["O", 0.0039, 0.1815, 0.7609], ["Si", 0.2276, 0.6312, 0.7672], ["O", 0.3208, 0.6977, 0.6223], ["N", 0.2839, 0.1071, 0.9572], ["N", 0.5796, 0.9016, 0.7838], ["Si", 0.571, 0.2103, 0.6321], ["O", 0.1108, 0.468, 0.7612], ["O", 0.5616, 0.4356, 0.865], ["Si", 0.8558, 0.2786, 0.8906], ["Si", 0.7244, 0.1787, 0.7131], ["O", 0.1445, 0.1834, 0.9197], ["O", 0.6523, 0.65, 0.6625], ["Si", 0.9285, 0.1951, 0.6742], ["Ca", 0.3223, 0.5569, 0.8242], ["O", 0.794, 0.1103, 0.9618], ["Si", 0.8859, 0.4039, 0.6351], ["N", 0.487, 0.057, 0.6184]]}, "structure_after_r2scan": {"lattice_angstrom": [[9.567, 5.524, 0.0], [-9.567, 5.524, 0.0], [0.0, 0.0, 48.51]], "sites_fractional": [["Ga", 0.0053, 0.4954, 0.577], ["Ga", 0.1579, 0.8274, 0.5801], ["Ga", 1.0, 0.9987, 0.5749], ["Ga", 0.1708, 0.3275, 0.5792], ["Ga", 0.3321, 0.671, 0.5843], ["Ga", 0.3259, 0.1499, 0.5757], ["Ga", 0.5014, 0.5026, 0.579], ["Ga", 0.6663, 0.8319, 0.5792], ["Ga", 0.5011, 0.0044, 0.5817], ["Ga", 0.6742, 0.3322, 0.5764], ["Ga", 0.8313, 0.6676, 0.5788], ["Ga", 0.834, 0.1628, 0.5759], ["N", 0.1684, 0.6656, 0.5661], ["N", 0.3311, 0.9863, 0.5642], ["N", 0.1665, 0.1652, 0.5625], ["N", 0.3328, 0.5027, 0.5677], ["N", 0.4994, 0.8346, 0.5679], ["N", 0.4994, 0.3287, 0.5678], ["N", 0.6656, 0.6654, 0.5643], ["N", 0.8313, 0.9946, 0.5634], ["N", 0.6679, 0.1657, 0.5643], ["N", 0.8369, 0.501, 0.5655], ["N", 0.9977, 0.8308, 0.5647], ["N", 0.0045, 0.3274, 0.5644], ["Ga", 0.1687, 0.6677, 0.5259], ["Ga", 0.3331, 0.9966, 0.5249], ["Ga", 0.1662, 0.1673, 0.5237], ["Ga", 0.3327, 0.5015, 0.5264], ["Ga", 0.4991, 0.8335, 0.5269], ["Ga", 0.4997, 0.3332, 0.5255], ["Ga", 0.667, 0.6675, 0.5249], ["Ga", 0.8323, 0.9985, 0.5241], ["Ga", 0.6657, 0.1651, 0.5246], ["Ga", 0.8345, 0.501, 0.525], ["Ga", 0.0005, 0.8328, 0.5248], ["Ga", 0.0012, 0.3322, 0.5247], ["N", 0.0, 0.5, 0.5117], ["N", 0.1667, 0.8333, 0.5117], ["N", 0.0, 0.0, 0.5117], ["N", 0.1667, 0.3333, 0.5117], ["N", 0.3333, 0.6667, 0.5117], ["N", 0.3333, 0.1667, 0.5117], ["N", 0.5, 0.5, 0.5117], ["N", 0.6667, 0.8333, 0.5117], ["N", 0.5, 0.0, 0.5117], ["N", 0.6667, 0.3333, 0.5117], ["N", 0.8333, 0.6667, 0.5117], ["N", 0.8333, 0.1667, 0.5117], ["Ga", 0.0, 0.5, 0.4713], ["Ga", 0.1667, 0.8333, 0.4713], ["Ga", 0.0, 0.0, 0.4713], ["Ga", 0.1667, 0.3333, 0.4713], ["Ga", 0.3333, 0.6667, 0.4713], ["Ga", 0.3333, 0.1667, 0.4713], ["Ga", 0.5, 0.5, 0.4713], ["Ga", 0.6667, 0.8333, 0.4713], ["Ga", 0.5, 0.0, 0.4713], ["Ga", 0.6667, 0.3333, 0.4713], ["Ga", 0.8333, 0.6667, 0.4713], ["Ga", 0.8333, 0.1667, 0.4713], ["N", 0.1667, 0.6667, 0.4581], ["N", 0.3333, 1.0, 0.4581], ["N", 0.1667, 0.1667, 0.4581], ["N", 0.3333, 0.5, 0.4581], ["N", 0.5, 0.8333, 0.4581], ["N", 0.5, 0.3333, 0.4581], ["N", 0.6667, 0.6667, 0.4581], ["N", 0.8333, 1.0, 0.4581], ["N", 0.6667, 0.1667, 0.4581], ["N", 0.8333, 0.5, 0.4581], ["N", 0.0, 0.8333, 0.4581], ["N", 1.0, 0.3333, 0.4581], ["Ga", 0.1667, 0.6667, 0.4178], ["Ga", 0.3333, 1.0, 0.4178], ["Ga", 0.1667, 0.1667, 0.4178], ["Ga", 0.3333, 0.5, 0.4178], ["Ga", 0.5, 0.8333, 0.4178], ["Ga", 0.5, 0.3333, 0.4178], ["Ga", 0.6667, 0.6667, 0.4178], ["Ga", 0.8333, 1.0, 0.4178], ["Ga", 0.6667, 0.1667, 0.4178], ["Ga", 0.8333, 0.5, 0.4178], ["Ga", 0.0, 0.8333, 0.4178], ["Ga", 1.0, 0.3333, 0.4178], ["N", 0.0, 0.5, 0.4046], ["N", 0.1667, 0.8333, 0.4046], ["N", 0.0, 0.0, 0.4046], ["N", 0.1667, 0.3333, 0.4046], ["N", 0.3333, 0.6667, 0.4046], ["N", 0.3333, 0.1667, 0.4046], ["N", 0.5, 0.5, 0.4046], ["N", 0.6667, 0.8333, 0.4046], ["N", 0.5, 0.0, 0.4046], ["N", 0.6667, 0.3333, 0.4046], ["N", 0.8333, 0.6667, 0.4046], ["N", 0.8333, 0.1667, 0.4046], ["Ga", 0.0, 0.5, 0.3642], ["Ga", 0.1667, 0.8333, 0.3642], ["Ga", 0.0, 0.0, 0.3642], ["Ga", 0.1667, 0.3333, 0.3642], ["Ga", 0.3333, 0.6667, 0.3642], ["Ga", 0.3333, 0.1667, 0.3642], ["Ga", 0.5, 0.5, 0.3642], ["Ga", 0.6667, 0.8333, 0.3642], ["Ga", 0.5, 0.0, 0.3642], ["Ga", 0.6667, 0.3333, 0.3642], ["Ga", 0.8333, 0.6667, 0.3642], ["Ga", 0.8333, 0.1667, 0.3642], ["N", 0.1667, 0.6667, 0.351], ["N", 0.3333, 1.0, 0.351], ["N", 0.1667, 0.1667, 0.351], ["N", 0.3333, 0.5, 0.351], ["N", 0.5, 0.8333, 0.351], ["N", 0.5, 0.3333, 0.351], ["N", 0.6667, 0.6667, 0.351], ["N", 0.8333, 1.0, 0.351], ["N", 0.6667, 0.1667, 0.351], ["N", 0.8333, 0.5, 0.351], ["N", 0.0, 0.8333, 0.351], ["N", 1.0, 0.3333, 0.351], ["H", 0.3333, 1.0, 0.33], ["H", 0.1667, 0.1667, 0.33], ["H", 0.3333, 0.5, 0.33], ["H", 0.5, 0.8333, 0.33], ["H", 0.6667, 0.6667, 0.33], ["H", 0.6667, 0.1667, 0.33], ["H", 0.8333, 0.5, 0.33], ["H", 0.0, 0.8333, 0.33], ["H", 1.0, 0.3333, 0.33], ["Ga", 0.9983, 0.5007, 0.9988], ["Ga", 0.1586, 0.8304, 0.0009], ["Ga", 0.0012, 0.0032, 0.0007], ["Ga", 0.1674, 0.3377, 0.9975], ["Ga", 0.3355, 0.6747, 0.9984], ["Ga", 0.3229, 0.16, 0.9972], ["Ga", 0.5004, 0.4994, 0.0019], ["Ga", 0.6681, 0.8355, 0.0071], ["Ga", 0.4993, 0.0093, 0.005], ["Ga", 0.6675, 0.3389, 0.0005], ["Ga", 0.8321, 0.6759, 0.9998], ["Ga", 0.8296, 0.1647, 0.9976], ["N", 0.1672, 0.6662, 0.0127], ["N", 0.326, 0.9987, 0.0139], ["N", 0.1689, 0.174, 0.0128], ["N", 0.3345, 0.5069, 0.0117], ["N", 0.5014, 0.8394, 0.0137], ["N", 0.4931, 0.3256, 0.0126], ["N", 0.6656, 0.6689, 0.0152], ["N", 0.8344, 0.0033, 0.0135], ["N", 0.6706, 0.1722, 0.0139], ["N", 0.8346, 0.508, 0.0125], ["N", 0.999, 0.8386, 0.0149], ["N", 0.9975, 0.3314, 0.0113], ["Ga", 0.1665, 0.6663, 0.0531], ["Ga", 0.3305, 0.0002, 0.0539], ["Ga", 0.1683, 0.1686, 0.0529], ["Ga", 0.3326, 0.5006, 0.0528], ["Ga", 0.4985, 0.8331, 0.0546], ["Ga", 0.4983, 0.3305, 0.0531], ["Ga", 0.6674, 0.6658, 0.0549], ["Ga", 0.8357, 0.0025, 0.0542], ["Ga", 0.6691, 0.1687, 0.0539], ["Ga", 0.8342, 0.5017, 0.053], ["Ga", 0.9999, 0.8341, 0.0541], ["Ga", 1.0, 0.3329, 0.0523], ["N", 0.0, 0.5, 0.0667], ["N", 0.1667, 0.8333, 0.0667], ["N", 0.0, 0.0, 0.0667], ["N", 0.1667, 0.3333, 0.0667], ["N", 0.3333, 0.6667, 0.0667], ["N", 0.3333, 0.1667, 0.0667], ["N", 0.5, 0.5, 0.0667], ["N", 0.6667, 0.8333, 0.0667], ["N", 0.5, 0.0, 0.0667], ["N", 0.6667, 0.3333, 0.0667], ["N", 0.8333, 0.6667, 0.0667], ["N", 0.8333, 0.1667, 0.0667], ["Ga", 0.0, 0.5, 0.1071], ["Ga", 0.1667, 0.8333, 0.1071], ["Ga", 0.0, 0.0, 0.1071], ["Ga", 0.1667, 0.3333, 0.1071], ["Ga", 0.3333, 0.6667, 0.1071], ["Ga", 0.3333, 0.1667, 0.1071], ["Ga", 0.5, 0.5, 0.1071], ["Ga", 0.6667, 0.8333, 0.1071], ["Ga", 0.5, 0.0, 0.1071], ["Ga", 0.6667, 0.3333, 0.1071], ["Ga", 0.8333, 0.6667, 0.1071], ["Ga", 0.8333, 0.1667, 0.1071], ["N", 0.1667, 0.6667, 0.1203], ["N", 0.3333, 1.0, 0.1203], ["N", 0.1667, 0.1667, 0.1203], ["N", 0.3333, 0.5, 0.1203], ["N", 0.5, 0.8333, 0.1203], ["N", 0.5, 0.3333, 0.1203], ["N", 0.6667, 0.6667, 0.1203], ["N", 0.8333, 1.0, 0.1203], ["N", 0.6667, 0.1667, 0.1203], ["N", 0.8333, 0.5, 0.1203], ["N", 0.0, 0.8333, 0.1203], ["N", 1.0, 0.3333, 0.1203], ["Ga", 0.1667, 0.6667, 0.1606], ["Ga", 0.3333, 1.0, 0.1606], ["Ga", 0.1667, 0.1667, 0.1606], ["Ga", 0.3333, 0.5, 0.1606], ["Ga", 0.5, 0.8333, 0.1606], ["Ga", 0.5, 0.3333, 0.1606], ["Ga", 0.6667, 0.6667, 0.1606], ["Ga", 0.8333, 1.0, 0.1606], ["Ga", 0.6667, 0.1667, 0.1606], ["Ga", 0.8333, 0.5, 0.1606], ["Ga", 0.0, 0.8333, 0.1606], ["Ga", 1.0, 0.3333, 0.1606], ["N", 0.0, 0.5, 0.1738], ["N", 0.1667, 0.8333, 0.1738], ["N", 0.0, 0.0, 0.1738], ["N", 0.1667, 0.3333, 0.1738], ["N", 0.3333, 0.6667, 0.1738], ["N", 0.3333, 0.1667, 0.1738], ["N", 0.5, 0.5, 0.1738], ["N", 0.6667, 0.8333, 0.1738], ["N", 0.5, 0.0, 0.1738], ["N", 0.6667, 0.3333, 0.1738], ["N", 0.8333, 0.6667, 0.1738], ["N", 0.8333, 0.1667, 0.1738], ["Ga", 0.0, 0.5, 0.2142], ["Ga", 0.1667, 0.8333, 0.2142], ["Ga", 0.0, 0.0, 0.2142], ["Ga", 0.1667, 0.3333, 0.2142], ["Ga", 0.3333, 0.6667, 0.2142], ["Ga", 0.3333, 0.1667, 0.2142], ["Ga", 0.5, 0.5, 0.2142], ["Ga", 0.6667, 0.8333, 0.2142], ["Ga", 0.5, 0.0, 0.2142], ["Ga", 0.6667, 0.3333, 0.2142], ["Ga", 0.8333, 0.6667, 0.2142], ["Ga", 0.8333, 0.1667, 0.2142], ["N", 0.1667, 0.6667, 0.2273], ["N", 0.3333, 1.0, 0.2273], ["N", 0.1667, 0.1667, 0.2273], ["N", 0.3333, 0.5, 0.2273], ["N", 0.5, 0.8333, 0.2273], ["N", 0.5, 0.3333, 0.2273], ["N", 0.6667, 0.6667, 0.2273], ["N", 0.8333, 1.0, 0.2273], ["N", 0.6667, 0.1667, 0.2273], ["N", 0.8333, 0.5, 0.2273], ["N", 0.0, 0.8333, 0.2273], ["N", 1.0, 0.3333, 0.2273], ["H", 0.3333, 1.0, 0.2484], ["H", 0.1667, 0.1667, 0.2484], ["H", 0.3333, 0.5, 0.2484], ["H", 0.5, 0.8333, 0.2484], ["H", 0.6667, 0.6667, 0.2484], ["H", 0.6667, 0.1667, 0.2484], ["H", 0.8333, 0.5, 0.2484], ["H", 0.0, 0.8333, 0.2484], ["H", 1.0, 0.3333, 0.2484], ["N", 0.8256, 0.7377, 0.7081], ["N", 0.8346, 0.377, 0.9153], ["Ca", 0.3934, 0.3939, 0.6531], ["Si", 0.1357, 0.3298, 0.7628], ["Si", 0.3044, 0.6625, 0.6551], ["N", 0.4586, 0.0635, 0.7767], ["O", 0.8963, 0.5382, 0.6505], ["O", 0.6134, 0.0581, 0.6909], ["N", 0.2972, 0.6575, 0.871], ["O", 0.2415, 0.9948, 0.7455], ["O", 0.3788, 0.7363, 0.9615], ["N", 0.5169, 0.5281, 0.7163], ["Si", 0.5035, 0.6636, 0.7303], ["O", 0.5675, 0.6462, 0.9236], ["N", 0.0443, 0.0095, 0.7042], ["O", 0.7869, 0.943, 0.8247], ["O", 0.0198, 0.0408, 0.9641], ["O", 0.4648, 0.9507, 0.8706], ["O", 0.4047, 0.8302, 0.67], ["O", 0.7696, 0.3345, 0.7122], ["O", 0.3639, 0.5657, 0.6643], ["O", 0.0946, 0.7639, 0.617], ["O", 0.1161, 0.8033, 0.7081], ["O", 0.0055, 0.4496, 0.613], ["O", 0.5573, 0.3729, 0.8104], ["Si", 0.5292, 0.7287, 0.7775], ["Ca", 0.9707, 0.533, 0.6951], ["O", 0.6921, 0.3282, 0.9641], ["O", 0.971, 0.9716, 0.8664], ["O", 0.0958, 0.2525, 0.6779], ["Si", 0.3858, 0.3596, 0.725], ["O", 0.983, 0.8619, 0.8159], ["Si", 0.7614, 0.0373, 0.9322], ["O", 0.8541, 0.0415, 0.6591], ["O", 0.3464, 0.9229, 0.9265], ["O", 0.5348, 0.19, 0.9234], ["O", 0.5164, 0.6204, 0.8006], ["O", 0.2377, 0.4338, 0.904], ["Si", 0.2444, 0.8631, 0.7308], ["O", 0.0069, 0.4899, 0.9618], ["O", 0.1189, 0.8061, 0.9642], ["Si", 0.213, 0.2168, 0.8096], ["Ca", 0.599, 0.4941, 0.7742], ["N", 0.8183, 0.6744, 0.6175], ["Si", 0.6793, 0.3346, 0.9318], ["O", 0.9836, 0.0231, 0.6151], ["O", 0.5126, 0.8032, 0.835], ["O", 0.2046, 0.2831, 0.6152], ["Si", 0.5299, 0.9926, 0.7579], ["O", 0.6817, 0.0891, 0.7426], ["Ca", 0.8718, 0.9935, 0.7344], ["O", 0.4709, 0.1712, 0.8494], ["O", 0.1184, 0.5857, 0.9123], ["Si", 0.9849, 0.7761, 0.9459], ["O", 0.1753, 0.7324, 0.7538], ["Si", 0.6793, 0.7781, 0.9063], ["N", 0.0483, 0.9073, 0.9199], ["Si", 0.6672, 0.6823, 0.695], ["O", 0.4762, 0.0178, 0.9664], ["Si", 0.1551, 0.1226, 0.6254], ["N", 0.6966, 0.8377, 0.6187], ["Si", 0.2435, 0.3473, 0.9303], ["N", 0.3889, 0.6595, 0.7545], ["Si", 0.9897, 0.8431, 0.6961], ["O", 0.5889, 0.9444, 0.93], ["Si", 0.6374, 0.9355, 0.8167], ["O", 0.3149, 0.2945, 0.8382], ["O", 0.5331, 0.5445, 0.6161], ["N", 0.4171, 0.9006, 0.727], ["O", 0.265, 0.37, 0.7417], ["O", 0.8675, 0.1636, 0.7055], ["Ca", 0.2151, 0.8101, 0.8886], ["O", 0.8969, 0.3076, 0.6603], ["Si", 0.1667, 0.514, 0.8879], ["Si", 0.4066, 0.0787, 0.9422], ["O", 0.2424, 0.6649, 0.7993], ["O", 0.6356, 0.7194, 0.7548], ["O", 0.3151, 0.2603, 0.6989], ["Si", 0.9556, 0.6978, 0.6365], ["Si", 0.5504, 0.5043, 0.9361], ["O", 0.8378, 0.1391, 0.9059], ["Si", 0.9599, 0.8494, 0.8875], ["O", 0.6578, 0.4638, 0.9216], ["O", 0.7893, 0.7412, 0.8914], ["Si", 0.4614, 0.797, 0.8664], ["N", 0.254, 0.1206, 0.7914], ["Si", 0.5049, 0.8901, 0.697], ["O", 0.9325, 0.6355, 0.9279], ["Si", 0.36, 0.1279, 0.7656], ["Si", 0.4444, 0.8804, 0.9459], ["Si", 0.6743, 0.6782, 0.6291], ["O", 0.1947, 0.3662, 0.96], ["O", 0.5738, 0.5173, 0.9683], ["O", 0.2089, 0.3507, 0.795], ["O", 0.7302, 0.3216, 0.6191], ["Si", 0.9762, 0.5168, 0.9313], ["O", 0.0591, 0.132, 0.8263], ["Si", 0.4863, 0.3262, 0.8396], ["Ca", 0.276, 0.932, 0.6454], ["O", 0.786, 0.9068, 0.926], ["Ca", 0.1747, 0.8762, 0.7939], ["O", 0.5918, 0.8106, 0.8843], ["O", 0.3995, 0.3749, 0.9294], ["O", 0.813, 0.1249, 0.6127], ["Ca", 0.1141, 0.2181, 0.871], ["N", 0.0174, 0.3747, 0.8747], ["O", 0.008, 0.7503, 0.8733], ["O", 0.9997, 0.8019, 0.6631], ["Si", 0.1266, 0.0585, 0.9403], ["O", 0.7112, 0.2233, 0.8723], ["N", 0.5824, 0.7866, 0.7051], ["Si", 0.1583, 0.1449, 0.6857], ["O", 0.4395, 0.2827, 0.748], ["N", 0.2074, 0.1083, 0.656], ["O", 0.1547, 0.6231, 0.6675], ["Ca", 0.7748, 0.5318, 0.8771], ["Si", 0.9428, 0.9639, 0.8302], ["O", 0.8522, 0.7453, 0.9648], ["O", 0.2217, 0.0501, 0.606], ["O", 0.64, 0.0727, 0.8292], ["Si", 0.5712, 0.1076, 0.8551], ["Si", 0.8259, 0.0007, 0.6267], ["O", 0.5271, 0.2836, 0.6535], ["O", 0.006, 0.18, 0.7604], ["Si", 0.2291, 0.6286, 0.767], ["O", 0.3236, 0.7012, 0.6214], ["N", 0.2881, 0.1099, 0.9567], ["N", 0.582, 0.8999, 0.7835], ["Si", 0.5729, 0.2093, 0.6325], ["O", 0.1122, 0.4661, 0.7602], ["O", 0.5633, 0.4341, 0.8641], ["Si", 0.8582, 0.2802, 0.8898], ["Si", 0.7267, 0.1761, 0.7129], ["O", 0.1485, 0.1842, 0.9189], ["O", 0.6527, 0.6471, 0.6624], ["Si", 0.9311, 0.1925, 0.6745], ["Ca", 0.3239, 0.554, 0.824], ["O", 0.7997, 0.114, 0.9612], ["Si", 0.8879, 0.4021, 0.6353], ["N", 0.4854, 0.0596, 0.6174]]}, "definitions": "The barrier for holes is the channel's valence edge less the insulator's, and that for electrons is the insulator's conduction edge less the channel's. By our own rule, the glass's valence edge passes over one filled level for every 20 anions, which in oxides usually puts it 0.2 to 0.7 eV under the highest, and with nitrogen can put it further. Its conduction edge passes over up to as many empty levels that are spread over fewer than ten atoms.", "notes_on_the_results": {"why_null": "Most of this design's stacks have no gap, so charge can cross their interfaces and pin the line-up. The mean barriers are left null, as are those of each stack with no gap."}, "run_times": ["r²SCAN and HSE06 on the channel's crystal (4 atoms): 11 s on 16 vCPUs (Intel Xeon).", "melt, quench and vibrations of the glass with PET-MAD, 6 runs (119 atoms): 2,065 to 2,385 s each on 4 vCPUs (AMD EPYC).", "r²SCAN relaxation of the glass in the DFT code, 6 runs (119 atoms): 214 to 523 s each on 16 vCPUs (Intel Xeon).", "levels of the glass in the DFT code, once with HSE06 and twice with dielectric-dependent PBE0, 6 runs (119 atoms): 252 to 469 s each on 16 vCPUs (Intel Xeon).", "melt and quench of the insulator on the channel with PET-MAD, 10 runs (308 atoms): 1,116 to 2,116 s each on 16 vCPUs (AMD EPYC, Intel Xeon).", "r²SCAN relaxation of the stack in the DFT code, 10 runs (398 atoms): 508 to 1,209 s each on 16 vCPUs (Intel Xeon)."]}